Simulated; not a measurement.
{"formula": "SrBi2Ta2O9", "space_group": "I4/mmm", "property": "surface energy and band edges", "of": {"face": "(1 0 1)", "terminations": ["half a plane of O, with Sr at 0.30 Å beneath it as cut", "half a plane of O, with Bi at 0.48 Å beneath it as cut"]}, "method": {"name": "r²SCAN on a slab, with HSE06 for the band edges that are marked so", "program": "dft", "known_error": "In our tests on ten faces, ionisation energies were on average 0.4 eV off in HSE06 and 0.8 in r²SCAN, and up to 1.1 and 1.7 too low (MgO), and seven faces' affinities 0.3 and 0.4 eV off on average, and up to 0.9 and 1.2; the surface energy is untested."}, "notes": ["The cut leaves half of one plane on each side, and a face that ends in a whole plane can have very different values.", "The cut breaks 10.3 Sr–O (2.73 to 2.76 Å), 4.1 Bi–O (2.30 Å) and 4.1 Ta–O (1.96 Å) bonds per nm², besides 8.2 Bi–O (2.92 Å) contacts, for the two new faces together.", "The slab's two sides differ, so its energy and stress are their means, and any pair of numbers is in the order of the terminations.", "The slab is bare and stoichiometric. A learned potential (PET-OMat) chose its cut and starting positions, from which r²SCAN relaxed it, with its middle held. A reconstruction may have been missed.", "The remaining notes are on the crystal's structure and ground state.", "A real form can lie above another if it is made at high pressure or temperature. DFT can also misrank two forms, as r²SCAN puts rutile above anatase, and hcp Co above bcc.", "With spin–orbit coupling a gap in r²SCAN is usually too narrow, so it needn't be nearer the real one than the gap without."], "caution": "Some of these results are doubtful; see the notes after them.", "values": {"mean_surface_energy_J_per_m2": null, "ionisation_energy_eV": [4.92, 6.25], "electron_affinity_eV": [2.23, 3.55], "ionisation_energy_hse06_eV": [5.62, 6.93], "electron_affinity_hse06_eV": [2.03, 3.34], "mean_tensile_surface_stress_averaged_over_directions_N_per_m": -0.1, "outer_atoms_move_out_from_slab_middle_A": [{"O": 0.07}, {"O": -0.08}]}, "measured": ["Measured on SrBi2Ta2O9 (Cmc21): electron affinity 3.4 eV (film, XPS)."], "structure": {"cell": {"a": 3.905, "c": 24.673}, "sites": [["Sr", "2a", 0, 0, 0], ["Bi", "4e", 0, 0, 0.2005], ["Ta", "4e", 0, 0, 0.4138], ["O", "2b", 0, 0, 0.5], ["O", "4d", 0, 0.5, 0.25], ["O", "4e", 0, 0, 0.3377], ["O", "8g", 0, 0.5, 0.0774]], "relaxed_in": "r²SCAN", "starting_structure": "a calculated one from the Materials Project", "slab": {"atoms": 140, "thickness_A": 19.3, "surface_cell": {"a": 7.81, "b": 12.64, "gamma": 98.9}}}, "ground_state": {"method": "r²SCAN", "program": "dft", "energy_above_hull_meV_per_atom": 21, "magnetic_order": "none"}, "notes_on_the_results": {"notes": ["Relaxed in a learned potential, the crystal would itself distort in this face's cell. That may have lowered the surface energy by up to 0.17 J/m², so it isn't given as a value. The slab's free planes may have distorted too, so its other values are less sure.", "Relaxing moves O atoms by up to 1.2 Å, so the values are of a face that has rearranged, and may no longer end as it was cut.", "The surface energy isn't converged with thickness: a thinner slab gives 1.04 J/m².", "The surface stress isn't converged with thickness: a thinner slab gives 0.5 N/m.", "The values leave out spin–orbit coupling, which takes the crystal's gap from 2.70 to 2.27 eV, and can move both band edges.", "Another cut of this face, which the learned potential puts about as low or lower, wasn't calculated to the end or failed a check.", "The remaining notes are on the crystal's structure and ground state.", "The crystal lies 21 meV per atom above another structure of this formula, a measured one (COD 1525918) in space group Cmc2_1.", "Without spin–orbit coupling, a wide gap in r²SCAN of an oxide of Bi is typically within about 10% of the measured edge of absorption."]}, "run_times": {"this_property": ["The learned potential PET-OMat, first guess at the structure, which DFT may not use (14 atoms): 9 s on 4 vCPUs (Intel Xeon).", "The learned potential PET-OMat, screening and relaxations of candidate slabs, 4 runs (at most 128 atoms): from 2.0 min (1 face) to 11 min (13 faces) on 16 vCPUs, summing to 22 min.", "r²SCAN single point, 18 runs: from 16 s (84 atoms, 2 k-points, cell with vacuum) to 4.1 min (70 atoms, 70 k-points, cell with vacuum) on 16 vCPUs, summing to 23 min.", "r²SCAN single point, 10 runs: from 7 s (14 atoms, 16 k-points, cell with vacuum) to 25 s (28 atoms, 36 k-points, cell with vacuum) on 4 vCPUs (AMD EPYC), summing to 2.6 min.", "r²SCAN relaxation in a fixed cell, 7 runs (cell with vacuum): from 11 s (28 atoms, 25 k-points, 4 steps) to 4.3 min (140 atoms, 6 k-points, 10 steps) on 16 vCPUs (AMD EPYC), summing to 15 min.", "r²SCAN relaxation in a fixed cell (14 atoms, 25 k-points, cell with vacuum, 6 steps): 10 s on 4 vCPUs (AMD EPYC).", "r²SCAN single point with band energies, 4 runs (cell with vacuum): from 22 s (28 atoms, 36 k-points, bands at 23 k-points) to 9.4 min (140 atoms, 6 k-points, bands at 17 k-points) on 16 vCPUs, summing to 16 min.", "r²SCAN single point with band energies (14 atoms, 49 k-points, bands at 1 k-point): 7 s on 4 vCPUs (AMD EPYC).", "HSE06 single point with band energies (14 atoms, 49 k-points, bands at 4 k-points): 13 s on 16 vCPUs (AMD EPYC).", "HSE06 single point, 2 runs (cell with vacuum): 31 s (14 atoms, 16 k-points) and 25 min (84 atoms, 2 k-points) on 16 vCPUs (AMD EPYC).", "HSE06 single point (84 atoms, 2 k-points, cell with vacuum): 40 min on 32 vCPUs (Intel Xeon).", "Together these used 49 vCPU-hours.", "These runs were for 7 cuts of its faces together."]}}